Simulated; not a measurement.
{"formula": "Sr2ScGaO5", "space_group": "Ima2", "property": "effective masses", "method": {"name": "r²SCAN without spin–orbit coupling or phonons, as the bare bands' conductivity masses, averaged over each edge's carriers at 300 K", "program": "The DFT code and BoltzTraP2 26.3.1", "known_error": "In our tests against HSE06 with spin–orbit coupling, r²SCAN's mean masses were 8% off for the electrons of 12 semiconductors and 13% off for the holes of nine, which were mostly too light."}, "notes": ["A carrier's mass is the harmonic mean over directions.", "The distance to the next band is the least at one k-point, among the states within 0.1 eV of the edge.", "Values are capped at 50 mₑ. A heavier mass is only rough, and the interpolation's noise can make it far too light.", "Coordinates of k are in the reciprocal axes of the conventional cell.", "The remaining notes are on the crystal's structure and ground state.", "The gap in r²SCAN is typically 20 to 30% too narrow, by our tests."], "structure": {"cell": {"a": 15.11, "b": 5.925, "c": 5.697}, "sites": [["Sr", "8c", 0.1116, 0.0205, 0], ["Sc", "4a", 0, 0, 0.4937], ["Ga", "4b", 0.25, 0.5722, 0.0237], ["O", "4b", 0.25, 0.6593, 0.3445], ["O", "8c", 0.012, 0.7465, 0.2458], ["O", "8c", 0.1441, 0.0663, 0.472]], "relaxed_in": "r²SCAN", "starting_structure": "a calculated one from the Materials Project"}, "values": {"electron_mass_mₑ": 0.49, "electron_masses_by_direction_mₑ": {"along a": 0.4, "along c": 0.52, "along b": 0.57}, "electron_density_of_states_mass_mₑ": 0.48, "effective_density_of_conduction_states_at_300_K_per_cm3": 8.3e+18, "conduction_bottom_at": "Γ", "distance_to_the_next_conduction_band_eV": 0.94, "hole_mass_mₑ": 1.0, "hole_masses_by_direction_mₑ": {"along c": 0.5, "along b": 1.1, "along a": "over 50"}, "hole_density_of_states_mass_mₑ": 2.3, "effective_density_of_valence_states_at_300_K_per_cm3": 8.7e+19, "valence_top_at": "zone-boundary point k = (1, 0, 0)", "distance_to_the_next_valence_band_eV": 0.04}, "ground_state": {"method": "r²SCAN", "program": "dft", "energy_above_hull_meV_per_atom": 0, "magnetic_order": "none"}, "notes_on_the_results": {"notes": ["The valence band comes within 0.02 eV of its top at Γ too.", "Holes, whose edge lies at the zone-boundary point k = (1, 0, 0): 0.50 mₑ along c, 1.07 along b and 300 along a, with a harmonic mean of 1.02. Their band comes within 0.02 eV of that edge at Γ, where the gap counts as direct. Their density-of-states mass, with all bands and valleys, is 2.29 mₑ. At the edge's own wavevector, the next band lies 0.09 eV lower. Among the states within 0.1 eV of the edge, that vertical distance falls to about 0.04 eV."]}, "run_times": {"this_property": ["r²SCAN single point with band energies (18 atoms, 32 k-points, bands at 40 k-points): 36 s on 4 vCPUs (Intel Xeon).", "r²SCAN single point with band energies, 5 runs (18 atoms, 32 k-points): from 22 s (bands at 223 k-points) to 81 s (bands at 320 k-points) on 16 vCPUs (AMD EPYC), summing to 3.6 min.", "BoltzTraP2, band interpolation and Boltzmann transport (18 atoms, 4 bands, 533 irreducible k-points): 14 s on 4 vCPUs (Intel Xeon).", "Together these used 61 vCPU-minutes."]}}